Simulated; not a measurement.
{"property": "hyperfine couplings of a paramagnetic defect, as ESR and ENDOR would see them", "host": "α-Al₂O₃", "formula": "Al2O3", "defect": "Rh on a site of Al", "symbol": "Rh_Al", "charge": 2, "spin_S": "1", "method": "Every coupling is calculated by DFT, and not measured, in the plane-wave PAW program VASP 6.6.1 (a patched build), with the tensors as in Szász, Hornos, Marsman and Gali (Phys. Rev. B 88, 075202). Each is under its method's name: the screened hybrid HSE06; DD-PBE0, an unscreened hybrid with a share of 1/ε∞ = 0.322 of exact exchange (with ε∞ from r²SCAN in our DFT code); the meta-GGA r²SCAN; or the GGA PBEsol. With less exact exchange a trapped carrier tends to spread further. The cell has 190 sites, on r²SCAN's lattice from our DFT code, with the Γ point alone, a cutoff of 400 eV and the PAW files Al_GW, O and Rh_sv_GW. The starting structure and the spin came from an earlier search over sites, shapes and spins, in r²SCAN and HSE06 in our DFT code. HSE06 relaxed it at that spin, aiming at forces under 0.05 eV/Å. Each method was then made self-consistent at that one structure and spin, from HSE06's orbitals. The contact term includes VASP's perturbative term for the core's polarisation at O and Rh, which VASP finds with a GGA's potential in every method. It leaves out the frozen core's polarisation at Al. No zero-field splitting is given, since this method can't give one for spins on heavier atoms or on separate anions. The calculation is scalar-relativistic, with no spin–orbit coupling, and so has no g shift and no orbital term. It has no vibrations either. Nuclear spins, moments and abundances are from EasySpin's table, after Stone (IAEA INDC(NDS)-0658 and 0650).", "lab_check": "For transition-metal guests' own nuclei, the method missed its check against 28 measured couplings: HSE06's median error in a coupling's size was 39%, with 8 within 30%. DD-PBE0's was 39%, r²SCAN's 51% and PBEsol's 48%. Even the 16 d³ and d⁵ ions of V to Fe, which have little orbital moment, were all too small in size in HSE06, by 30 to 57%. The 5 d⁷ and d⁸ ions of Co, Ni and Cu, whose orbital term is left out, were all too large, by 15 to 216%. For nuclei other than transition-metal guests' own, the method passed its check against 73 measured couplings of 45 centres: HSE06's median error in a coupling's size was 7%, with 65 within 30%. DD-PBE0's was 7%, r²SCAN's 10% and PBEsol's 19%. HSE06's median error in 16 measured quadrupole couplings' sizes was 8%, and 58 of 71 centres had the point group of their source's model. Signs weren't checked, and many of the measured values were read from abstracts or from others' tables. Another 8 measured centres have no finished calculation.", "known_error": "In tests in HSE06 on a few centres, the largest coupling of the atom with the most spin changed by up to 7% in a cell twice as large (5 centres, in SiC, AlN, Si₃N₄ and HfO₂), by up to 3% with a higher cutoff and finer grids (9 centres), and by under 1% when relaxed further (10). In the first two of those tests, weaker couplings changed by up to 11% and 6%. All of those were at the Γ point. For five more centres in smaller cells of InGaZnO₄, In₂O₃ and ZnO, three of them at a mean-value point, the higher cutoff and finer grids changed none by over 4%. In narrower gaps the spin reaches further, and the errors are larger: for Se⁺ in Si, in PBEsol, 512 sites on a mesh changed the nearest Si's coupling by about 20%, and a weaker one by over a factor of two. Each PAW file was tested on a few small radicals or free ions, against all-electron X2C in PySCF in the same functional, with the coupling's operator by our own code. Each isotope below has VASP's error in a for the worst test with s-like spin, and for the worst with pure p or d spin, whose a comes from polarisation alone, where there was such a test. Those errors are percentages of the all-electron HSE06 value, and a positive one lies on the side away from zero. With p or d spin, much of r²SCAN's and PBEsol's difference from HSE06 in a is this error in the core's treatment, so b and the atoms' spins compare the functionals more fairly. The field gradients weren't tested in that way. Quadrupole couplings of B, Zn, Ga, Ge and In may be somewhat off. Searching 47 defects again, with three times the random moves, found a state that was over 0.1 eV lower at 5 of their 154 stable charges (3%), all in oxides.", "definitions": "Couplings are for H = S·A·I, with the state's whole spin S, and include the sign of the isotope's magnetic moment. The isotropic part a is the contact term. The axial part b is half of the dipolar principal value of largest size, so an axial tensor has a + 2b along its axis and a − b across it. At g = 2, 28.0 MHz splits a line by 1 mT. Vzz is the electric field gradient's principal value of largest size, and η is |Vxx − Vyy|/|Vzz|. In the methods other than HSE06, b and Vzz are from the principal values whose axes lie nearest to HSE06's. An atom's spin is the net spin, in electrons, of all the space that is nearer to it than to any other atom, so a vacancy's is shared among its neighbours. The parts by angular momentum are those within its PAW sphere, which misses much of a diffuse orbital and can take in some of a neighbour's. Places are in Å from the defect's middle. They and the axes are in the Cartesian frame of the primitive cell below. A small v is a vacancy.", "notes": ["Spin lies in the d shell of Rh. Except in high-spin d⁵ and octahedral d³, the missing orbital term can change its couplings by up to a factor of three, or even their sign.", "The quadrupole coupling of Al may be somewhat too small, through its PAW file."], "structure_in_HSE06": {"in_words": "One Rh lies on a 6-fold site of Al, with 6 O at 1.84 to 1.98 Å.", "atoms_as_element_x_y_z_spin": ["Rh 0.00 0.00 0.00 1.14", "O -1.60 -0.07 0.92 0.30", "O 0.79 1.48 0.90 0.17", "O 0.93 -1.42 0.94 0.07", "O 1.47 -0.05 -1.26 0.07", "O -0.70 1.30 -1.27 0.05", "O -0.77 -1.29 -1.29 0.01"]}, "spin_on_all_atoms_by_element": {"HSE06": {"Al": 0.02, "O": 0.84, "Rh": 1.14}, "DD-PBE0": {"Al": 0.01, "O": 0.79, "Rh": 1.2}, "r²SCAN": {"Al": 0.02, "O": 0.93, "Rh": 1.05}, "PBEsol": {"Al": 0.04, "O": 1.01, "Rh": 0.95}}, "isotopes": {"¹⁰³Rh": {"I": "1/2", "γ/2π_MHz/T": -1.348, "natural_abundance_percent": 100.0, "tests_on_radicals": {"with pure d spin": {"all_electron_a_in_HSE06_MHz": 95.3, "VASP's_error_percent": {"HSE06": 2, "r²SCAN": 7, "PBEsol": 1}}}}, "¹⁷O": {"I": "5/2", "γ/2π_MHz/T": -5.774, "Q_barn": -0.0256, "natural_abundance_percent": 0.038, "tests_on_radicals": {"with s-like spin": {"all_electron_a_in_HSE06_MHz": -275, "VASP's_error_percent": {"HSE06": 3, "r²SCAN": 15, "PBEsol": 6}}, "with pure p spin": {"all_electron_a_in_HSE06_MHz": -58.8, "VASP's_error_percent": {"HSE06": 5, "r²SCAN": 69, "PBEsol": 19}}, "VASP's_error_in_b_in_HSE06_percent": 2}}, "²⁷Al": {"I": "5/2", "γ/2π_MHz/T": 11.103, "Q_barn": 0.1466, "natural_abundance_percent": 100.0, "tests_on_radicals": {"with s-like spin": {"all_electron_a_in_HSE06_MHz": 640, "VASP's_error_percent": {"HSE06": -1, "r²SCAN": -5, "PBEsol": 0}}, "with pure p spin": {"all_electron_a_in_HSE06_MHz": -118, "VASP's_error_percent": {"HSE06": 4, "r²SCAN": 11, "PBEsol": -4}}, "VASP's_error_in_b_in_HSE06_percent": 0}}}, "about_the_shells": "No symmetry was imposed on the runs. The approximate point group has those of the crystal's operations that keep the nearby atoms within 0.07 Å (0.2 Å in a flexible network, if its bonds match), and the main spins and their couplings within 15%, in HSE06 or on a mesh if one was run. Spins and tensors are averaged over it, since the supercell and its k-point often have less symmetry than the defect. Where they split like nuclei by more than that, the group found is too low. A shell is the nuclei of one element that lie about as far from the defect's middle and whose principal values match within about 5% of the largest, by symmetry or by chance. Its values are their mean, and its place, neighbours and axis are those of one of them. Only the defect's own atoms, those with the most spin and the most strongly coupled are given, and none that lies nearly as close to the defect's image in the next cell. The values are for one frozen structure, whose spin can be gathered on fewer atoms than ESR finds. A real centre that hops or tunnels between like distortions shows their average, and one on another of the host's sites may differ.", "approximate_point_group": "C1", "shells": [{"nucleus": "¹⁰³Rh", "count": 1, "role": "the defect's own and the one with the most spin in HSE06", "place_Å": "0.00 0.00 0.00", "neighbours": "6 O at 1.84 to 1.98 Å", "spin_on_each_atom": {"HSE06": 1.144, "DD-PBE0": 1.2, "r²SCAN": 1.048, "PBEsol": 0.955}, "spin_in_its_sphere_in_HSE06": {"s": 0.004, "p": 0.003, "d": 1.137}, "isotropic_a_MHz": {"HSE06": 37.2, "DD-PBE0": 42.3, "r²SCAN": 33.1, "PBEsol": 22.3}, "core's_part_of_a_in_HSE06_MHz": 12.5, "axial_b_MHz": {"HSE06": -10.8, "DD-PBE0": -11.3, "r²SCAN": -9.33, "PBEsol": -9.13}, "principal_values_in_HSE06_MHz": [49.3, 46.5, 15.6], "axis_of_b_in_HSE06": "-0.69 -0.09 0.72"}, {"nucleus": "¹⁷O", "count": 1, "place_Å": "-1.60 -0.07 0.92", "from_the_nearest_atom_with_the_most_spin_Å": 1.84, "neighbours": "1 Rh at 1.84 Å and 3 Al at 1.93 to 2.11 Å", "spin_on_each_atom": {"HSE06": 0.305, "DD-PBE0": 0.304, "r²SCAN": 0.293, "PBEsol": 0.29}, "spin_in_its_sphere_in_HSE06": {"s": 0.005, "p": 0.258}, "isotropic_a_MHz": {"HSE06": -13.0, "DD-PBE0": -15.1, "r²SCAN": -19.1, "PBEsol": -5.6}, "core's_part_of_a_in_HSE06_MHz": 22.0, "axial_b_MHz": {"HSE06": -13.6, "DD-PBE0": -14.2, "r²SCAN": -11.7, "PBEsol": -10.8}, "principal_values_in_HSE06_MHz": [-40.2, 13.6, -12.2], "quadrupole_coupling_eQVzz/h_MHz": {"HSE06": -3.34, "DD-PBE0": -3.44, "r²SCAN": -3.26, "PBEsol": -3.06}, "η_in_HSE06": 0.25}, {"nucleus": "¹⁷O", "count": 1, "place_Å": "0.79 1.48 0.90", "from_the_nearest_atom_with_the_most_spin_Å": 1.9, "neighbours": "3 Al at 1.89 to 2.06 Å and 1 Rh at 1.90 Å", "spin_on_each_atom": {"HSE06": 0.168, "DD-PBE0": 0.164, "r²SCAN": 0.163, "PBEsol": 0.164}, "spin_in_its_sphere_in_HSE06": {"s": 0.003, "p": 0.142}, "isotropic_a_MHz": {"HSE06": -8.4, "DD-PBE0": -9.46, "r²SCAN": -11.8, "PBEsol": -4.17}, "core's_part_of_a_in_HSE06_MHz": 11.9, "axial_b_MHz": {"HSE06": -15.3, "DD-PBE0": -15.3, "r²SCAN": -14.3, "PBEsol": -13.4}, "principal_values_in_HSE06_MHz": [-39.0, 7.36, 6.41], "axis_of_b_in_HSE06": "-0.58 0.02 0.82", "quadrupole_coupling_eQVzz/h_MHz": {"HSE06": -4.69, "DD-PBE0": -4.84, "r²SCAN": -4.49, "PBEsol": -4.27}, "η_in_HSE06": 0.57}, {"nucleus": "¹⁷O", "count": 1, "place_Å": "0.93 -1.42 0.94", "from_the_nearest_atom_with_the_most_spin_Å": 1.94, "neighbours": "3 Al at 1.88 to 2.03 Å and 1 Rh at 1.94 Å", "spin_on_each_atom": {"HSE06": 0.072, "DD-PBE0": 0.065, "r²SCAN": 0.083, "PBEsol": 0.091}, "spin_in_its_sphere_in_HSE06": {"s": 0.001, "p": 0.059}, "isotropic_a_MHz": {"HSE06": -4.08, "DD-PBE0": -4.37, "r²SCAN": -6.71, "PBEsol": -2.62}, "core's_part_of_a_in_HSE06_MHz": 4.99, "axial_b_MHz": {"HSE06": -7.36, "DD-PBE0": -7.1, "r²SCAN": -7.75, "PBEsol": -7.78}, "principal_values_in_HSE06_MHz": [-18.8, 4.31, 2.25], "axis_of_b_in_HSE06": "-0.49 -0.16 0.86", "quadrupole_coupling_eQVzz/h_MHz": {"HSE06": -5.57, "DD-PBE0": -5.76, "r²SCAN": -5.12, "PBEsol": -4.81}, "η_in_HSE06": 0.92}, {"nucleus": "¹⁷O", "count": 1, "place_Å": "-0.70 1.30 -1.27", "from_the_nearest_atom_with_the_most_spin_Å": 1.95, "neighbours": "3 Al at 1.90 to 2.08 Å and 1 Rh at 1.95 Å", "spin_on_each_atom": {"HSE06": 0.049, "DD-PBE0": 0.044, "r²SCAN": 0.057, "PBEsol": 0.064}, "spin_in_its_sphere_in_HSE06": {"s": 0.001, "p": 0.039}, "isotropic_a_MHz": {"HSE06": -3.4, "DD-PBE0": -3.66, "r²SCAN": -4.81, "PBEsol": -2.21}, "core's_part_of_a_in_HSE06_MHz": 3.31, "axial_b_MHz": {"HSE06": -5.68, "DD-PBE0": -5.53, "r²SCAN": -5.92, "PBEsol": -5.84}, "principal_values_in_HSE06_MHz": [-14.8, 3.09, 1.48], "axis_of_b_in_HSE06": "0.88 -0.39 -0.28", "quadrupole_coupling_eQVzz/h_MHz": {"HSE06": -5.03, "DD-PBE0": -5.21, "r²SCAN": -4.61, "PBEsol": -4.33}, "η_in_HSE06": 0.43}, {"nucleus": "¹⁷O", "count": 1, "place_Å": "1.47 -0.05 -1.26", "from_the_nearest_atom_with_the_most_spin_Å": 1.94, "neighbours": "3 Al at 1.91 to 2.08 Å and 1 Rh at 1.94 Å", "spin_on_each_atom": {"HSE06": 0.073, "DD-PBE0": 0.069, "r²SCAN": 0.081, "PBEsol": 0.084}, "spin_in_its_sphere_in_HSE06": {"s": 0.001, "p": 0.055}, "isotropic_a_MHz": {"HSE06": -2.35, "DD-PBE0": -2.65, "r²SCAN": -4.68, "PBEsol": -1.22}, "core's_part_of_a_in_HSE06_MHz": 4.71, "axial_b_MHz": {"HSE06": -4.21, "DD-PBE0": -4.12, "r²SCAN": -4.22, "PBEsol": -4.31}, "principal_values_in_HSE06_MHz": [-10.8, 5.93, -2.22], "quadrupole_coupling_eQVzz/h_MHz": {"HSE06": -4.52, "DD-PBE0": -4.69, "r²SCAN": -4.11, "PBEsol": -3.84}, "η_in_HSE06": 0.62}, {"nucleus": "²⁷Al", "count": 1, "place_Å": "2.46 -1.44 -0.39", "from_the_nearest_atom_with_the_most_spin_Å": 2.88, "neighbours": "6 O at 1.81 to 2.03 Å", "spin_on_each_atom": {"HSE06": 0.003, "DD-PBE0": 0.003, "r²SCAN": 0.004, "PBEsol": 0.005}, "spin_in_its_sphere_in_HSE06": {"s": 0.001, "p": 0.002}, "isotropic_a_MHz": {"HSE06": 4.47, "DD-PBE0": 4.34, "r²SCAN": 4.87, "PBEsol": 6.15}, "axial_b_MHz": {"HSE06": 1.11, "DD-PBE0": 1.09, "r²SCAN": 1.1, "PBEsol": 1.13}, "principal_values_in_HSE06_MHz": [6.69, 3.41, 3.32], "axis_of_b_in_HSE06": "0.85 -0.51 -0.13", "quadrupole_coupling_eQVzz/h_MHz": {"HSE06": -3.24, "DD-PBE0": -3.29, "r²SCAN": -3.05, "PBEsol": -3.02}, "η_in_HSE06": 0.22}, {"nucleus": "¹⁷O", "count": 2, "place_Å": "-0.90 1.37 3.06", "from_the_nearest_atom_with_the_most_spin_Å": 3.48, "neighbours": "4 Al at 1.85 to 2.02 Å", "spin_on_each_atom": {"HSE06": 0.019, "DD-PBE0": 0.016, "r²SCAN": 0.026, "PBEsol": 0.031}, "spin_in_its_sphere_in_HSE06": {"s": 0.001, "p": 0.018}, "isotropic_a_MHz": {"HSE06": -1.86, "DD-PBE0": -1.82, "r²SCAN": -2.58, "PBEsol": -1.74}, "core's_part_of_a_in_HSE06_MHz": 1.46, "axial_b_MHz": {"HSE06": -1.99, "DD-PBE0": -1.73, "r²SCAN": -2.49, "PBEsol": -2.74}, "principal_values_in_HSE06_MHz": [-5.84, 0.15, 0.11], "axis_of_b_in_HSE06": "-0.21 0.34 0.92", "quadrupole_coupling_eQVzz/h_MHz": {"HSE06": 2.12, "DD-PBE0": 2.17, "r²SCAN": 1.91, "PBEsol": 1.83}, "η_in_HSE06": 0.6}], "agreement_between_methods": {"about": "Each is against HSE06. The overlap is 1 − Σ|s − s′|/Σ(|s| + |s′|) over all atoms, and is 1 where their spins are the same. The counts and the mean are over the shells above that have a principal value of 5 MHz or more in HSE06, and the mean is of the changes' sizes, in the principal value whose axis lies nearest to that of HSE06's largest.", "DD-PBE0": {"overlap_of_the_atoms'_spins": 0.97, "shells_with_the_same_sign_of_a": "8 of 8", "same_strongest_shell": true, "mean_change_in_the_largest_principal_value_percent": 5}, "r²SCAN": {"overlap_of_the_atoms'_spins": 0.94, "shells_with_the_same_sign_of_a": "8 of 8", "same_strongest_shell": true, "mean_change_in_the_largest_principal_value_percent": 14}, "PBEsol": {"overlap_of_the_atoms'_spins": 0.9, "shells_with_the_same_sign_of_a": "8 of 8", "same_strongest_shell": true, "mean_change_in_the_largest_principal_value_percent": 19}}, "host_crystal": {"space_group": "R-3c", "primitive_cell_Å": ["-4.7596 0.0000 0.0000", "2.3798 -4.1219 0.0000", "-2.3798 1.3740 4.3321"], "supercell_matrix": [[-2, -3, -1], [0, 2, -1], [3, 0, -1]], "nearest_image_Å": 12.7}, "run_times": ["a rough start in PBEsol or PBEsol+U, an HSE06 relaxation, and the couplings in HSE06 and then in the three other methods, in VASP (190 atoms): 8,387 s on 16 vCPUs (AMD EPYC)."]}